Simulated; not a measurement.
{"formula": "Ni2PtTe6", "space_group": "C2/m", "property": "plasma frequency and Fermi velocity", "method": {"name": "r²SCAN+rVV10", "program": "The DFT code and BoltzTraP2 26.3.1", "known_error": "In our tests on 28 metals, its plasma frequencies missed the measured ones by 13% in the median and were mostly too high, most of all in the magnets Fe and FeSn, at 1.7 and 2.6 times the measured."}, "notes": ["BoltzTraP2 interpolated the bands from 5930 irreducible k-points. The sums over the Fermi surface are at 300 K, without spin–orbit coupling. The plasma frequency is Drude's, unscreened. All electrons are taken to have one mean free path λ, which isn't calculated. Correlations that make electrons heavier are left out."], "structure": {"cell": {"a": 12.595, "b": 3.919, "c": 8.579, "beta": 95.18}, "sites": [["Ni", "4i", 0.3303, 0, 0.6664], ["Pt", "2a", 0, 0, 0], ["Te", "4i", 0.1418, 0, 0.5222], ["Te", "4i", 0.1998, 0, 0.1428], ["Te", "4i", 0.4759, 0, 0.2067]], "relaxed_in": "r²SCAN+rVV10", "starting_structure": "a calculated one from the Alexandria database"}, "values": {"plasma_frequency_eV": 4.08, "rms_fermi_velocity_1e5_m_per_s": 5.6, "resistivity_times_mean_free_path_1e-16_ohm_m2": 18.1, "lowest_plasma_frequency_eV": 3.96, "highest_plasma_frequency_eV": 4.14, "resistivity_times_mean_free_path_along_best_axis_1e-16_ohm_m2": 16.8, "resistivity_times_mean_free_path_along_worst_axis_1e-16_ohm_m2": 20.1}, "ground_state": {"method": "r²SCAN+rVV10", "program": "dft", "energy_above_hull_meV_per_atom": 6, "magnetic_order": "none"}, "notes_on_the_results": {"notes": ["The plasma frequency is 4.14 eV along [10−1], 4.14 along b and 3.96 at 22° from [101], with a root mean square of 4.08. On their own k-mesh, these sums have 0.48 states per eV and atom at the Fermi level.", "The resistivity times λ is 16.8 × 10⁻¹⁶ Ω m² at 4° from [10−1], 17.8 along b and 20.1 at 26° from [101], with a harmonic mean of 18.1."]}, "run_times": {"this_property": ["r²SCAN+rVV10 single point with band energies, 14 runs (9 atoms, 240 k-points): from 13 s (bands at 112 k-points) to 41 s (bands at 1,186 k-points) on 16 vCPUs (AMD EPYC), summing to 6.5 min.", "BoltzTraP2, band interpolation and Boltzmann transport, 4 runs (9 atoms, 7 bands): from 4 s (112 irreducible k-points) to 37 s (2,074 irreducible k-points) on 4 vCPUs (AMD EPYC), summing to 58 s.", "BoltzTraP2, band interpolation and Boltzmann transport (9 atoms, 7 bands, 5,930 irreducible k-points): 98 s on 32 vCPUs (AMD EPYC).", "Together these used 2.7 vCPU-hours."]}}